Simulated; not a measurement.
{"formula": "In2Se5", "space_group": "I4/m", "property": "band gap", "method": {"name": "HSE06, without phonons or spin–orbit coupling, but for the values that name the coupling", "program": "dft", "known_error": "In our tests on 150 semiconductors to which it gave 1 to 4 eV, HSE06 missed the measured gap by 0.3 eV on average, and was up to about 1 eV too narrow in ionic ones."}, "notes": ["HSE06's band edges were sought on its k-mesh, at points where the ground state's bands lie at or near their edges, and where its own levels pointed to a narrower gap. So a place that symmetry doesn't fix is usually taken from those bands, and is only rough.", "Coordinates of k are in the reciprocal axes of the conventional cell."], "caution": "The crystal's structure or ground state is in some doubt; see the notes after the results.", "structure": {"cell": {"a": 7.345, "c": 7.001}, "sites": [["In", "4d", 0, 0.5, 0.25], ["Se", "2a", 0, 0, 0], ["Se", "8h", 0.1874, 0.3115, 0]], "relaxed_in": "r²SCAN+rVV10", "starting_structure": "a calculated one from the Open Quantum Materials Database"}, "values": {"band_gap_eV": 1.94, "gap_type": "indirect", "valence_top_at": "near k = (0.5, 0.5, 0.24)", "conduction_bottom_at": "near k = (0.26, 0.12, 0)", "least_direct_gap_eV": 2.15, "least_direct_gap_at": "near k = (0.28, 0.14, 0.01)", "band_gap_with_spin_orbit_eV": 1.93}, "ground_state": {"method": "r²SCAN+rVV10", "program": "dft", "energy_above_hull_meV_per_atom": 43, "band_gap_eV": 1.57, "magnetic_order": "none"}, "notes_on_the_results": {"notes": ["The gap with spin–orbit coupling is HSE06's, less the 0.01 eV that the coupling takes from the gap in r²SCAN on this structure.", "The remaining notes are on the crystal's structure and ground state.", "Another structure of this formula, one built by analogy with a form of In₂Te₅, in space group Cc, lies 24 meV per atom below the crystal."]}, "run_times": {"this_property": ["HSE06 single point with band energies (7 atoms, 45 k-points, bands at 8 k-points): 21 s on 16 vCPUs (AMD EPYC).", "r²SCAN single point, 2 runs (7 atoms): 5 s (45 k-points) and 11 s (192 k-points) on 4 vCPUs (AMD EPYC).", "r²SCAN single point with band energies, 5 runs (7 atoms, 45 k-points): from 9 s to 11 s (both of those: bands at 30 k-points) on 4 vCPUs (AMD EPYC), summing to 51 s.", "r²SCAN+SOC single point with band energies (7 atoms, 45 k-points, with a search for the band edges over many further k-points): 14 s on 16 vCPUs (AMD EPYC).", "Together these used 14 vCPU-minutes.", "Of these, the runs added for a study of the band edges with spin–orbit coupling (methods run: r²SCAN, r²SCAN+SOC) used 8.2 vCPU-minutes.", "A calculation may also rest on runs that weren't added for it."]}}